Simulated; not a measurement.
{"formula": "Ag2HgSiSe2S2", "space_group": "C2", "property": "orbital make-up of the electronic states", "method": {"name": "r²SCAN, with Löwdin's projections of the states", "program": "our DFT code", "known_error": "In our tests on 61 crystals, our DFT code and VASP agreed within 0.05 eV on a centre and 1 point on a share nine times in ten, but another choice of orbitals often changes a share by 10 to 60% of itself, and typically moves a centre by 0.1 eV, or by 0.3 for an early metal's d and 0.7 for a metal's p."}, "notes": ["Our DFT code projects the states on free atoms' orbitals, made orthogonal by Löwdin's method, and our own script averages over energy, so counts and shares are approximate.", "A shell's centre is the mean energy of the middle 80% of its filled states, over all its element's atoms, and its marks are the means around their 10% and 90% points. Its count includes its share of the bonds, so a formally empty shell has one too.", "Energies are from the valence-band top, and states are counted down to −12 eV, or −17 for Hg 5d, Si 3p, Se 4p and S 3p. A shell may have gaps between its marks, so its centre is a mean and needn't be a level. Weight in a distant band can pull a mark far out, and the centre too.", "The shares of the highest filled and the lowest empty state are means over any states that are degenerate with them. Those within 0.3 eV can differ, since a flatter band nearby can outweigh that state.", "These states are calculated without spin–orbit coupling, which would split Hg 5d and Se 4p.", "The remaining notes are on the crystal's structure and ground state.", "r²SCAN puts Cu's and Ag's filled d levels too high, so such a compound's gap is typically 0.6 to 1.1 eV too narrow, and can close."], "caution": "Some of these results are doubtful; see the notes after them.", "structure": {"cell": {"a": 13.01, "b": 5.686, "c": 5.719, "beta": 115.34}, "sites": [["Ag", "4c", 0.2474, 0, 0.2932], ["Hg", "2a", 0, 0.567, 0], ["Si", "2b", 0, 0.0476, 0.5], ["Se", "4c", 0.1254, 0.8135, 0.8263], ["S", "4c", 0.1044, 0.2489, 0.3724]], "relaxed_in": "r²SCAN", "starting_structure": "a calculated one from the Open Quantum Materials Database"}, "values": {"filled_shells": {"Ag 4d": {"electrons_per_atom": 9.8, "centre_eV": -3.26, "lower_mark_eV": -4.5, "upper_mark_eV": -1.5}, "Hg 5d": {"electrons_per_atom": 10.0, "centre_eV": -6.84, "lower_mark_eV": -7.2, "upper_mark_eV": -5.7}, "Si 3p": {"electrons_per_atom": 2.2, "centre_eV": null, "lower_mark_eV": null, "upper_mark_eV": -2.4}, "Se 4p": {"electrons_per_atom": 4.7, "centre_eV": -2.88, "lower_mark_eV": -6.0, "upper_mark_eV": -0.6}, "S 3p": {"electrons_per_atom": 4.8, "centre_eV": -3.34, "lower_mark_eV": -6.4, "upper_mark_eV": -0.8}}, "shares_within_0.3_eV_of_the_valence_band_top_percent": {"Se 4p": 43, "S 3p": 29, "Ag 4d": 23, "Hg 5d": 1, "Si 3p": 1, "the rest": 3}, "shares_within_0.3_eV_of_the_conduction_band_bottom_percent": {"Se 4p": 20, "S 3p": 6, "Ag 4d": 4, "Hg 5d": 1, "the rest": 70}, "shares_of_the_highest_filled_state_percent": {"Se 4p": 43, "S 3p": 32, "Ag 4d": 22, "Hg 5d": 1, "the rest": 2}, "shares_of_the_lowest_empty_state_percent": {"Se 4p": 17, "Ag 4d": 4, "S 3p": 2, "the rest": 77}}, "ground_state": {"method": "r²SCAN", "program": "our DFT code", "energy_above_hull_meV_per_atom": 37, "magnetic_order": "none"}, "notes_on_the_results": {"notes": ["Part of Si 3p lies far down, among the s bands, which pull its lower mark down to −13.4 eV, and can pull its centre too, which comes out at −6.95 eV, so neither is given as a value.", "The rest of the states lies in shells that aren't named, such as most elements' outer s, or in no orbital, as between the atoms. At the conduction-band bottom it is so large that the named shells are a poor description. Most metals' empty p shells aren't projected on, so their neighbours' counts and shares take in part of that weight."]}, "run_times": {"this_property": ["Our DFT code, r²SCAN single point with density of states (8 atoms, 6×6×6 k-mesh, 11×11×11 k-mesh for the density of states): 37 s on 16 vCPUs (AMD EPYC)."]}}